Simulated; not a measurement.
{"formula": "La6Pt2AsSe3", "space_group": "C2/m", "property": "electric field gradients and quadrupole couplings", "method": {"name": "r²SCAN+rVV10", "program": "dft", "known_error": "In our tests on 74 crystals, 83 quadrupole couplings of various elements lay typically 10% from the measured ones, and within 25% four times in five, though small ones can be far off."}, "notes": ["The gradients are for atoms at rest. Vzz is the tensor's principal value of largest size. A coupling is the size of eQVzz/h, for the isotope's tabulated quadrupole moment Q (Stone, IAEA, INDC(NDS)-0833, 2021). A site's number counts its element's sites in the structure's order.", "Spin–orbit coupling is left out, which can move the gradients at and beside Pt. In our tests it moved some heavy elements' by next to nothing, and Bi's in Bi₂Se₃ by over half."], "structure": {"cell": {"a": 19.009, "b": 4.24, "c": 8.792, "beta": 105.5}, "sites": [["La", "4i", 0.1667, 0, 0.0995], ["La", "4i", 0.171, 0, 0.5766], ["La", "4i", 0.4949, 0, 0.7517], ["Pt", "4i", 0.3319, 0, 0.6629], ["As", "2a", 0, 0, 0], ["Se", "2c", 0, 0, 0.5], ["Se", "4i", 0.3379, 0, 0.1616]], "relaxed_in": "r²SCAN+rVV10", "starting_structure": "a calculated one from the Alexandria database"}, "values": {"sites": {"La1": {"Vzz_1e21_V_per_m2": 2.26, "asymmetry": 0.17, "isotope": "139La", "quadrupole_coupling_size_MHz": 11.2, "highest_NQR_line_MHz": 2.4}, "La2": {"Vzz_1e21_V_per_m2": -7.65, "asymmetry": 0.11, "isotope": "139La", "quadrupole_coupling_size_MHz": 38.1, "highest_NQR_line_MHz": 8.16}, "La3": {"Vzz_1e21_V_per_m2": 2.46, "asymmetry": 0.69, "isotope": "139La", "quadrupole_coupling_size_MHz": 12.3, "highest_NQR_line_MHz": 2.49}, "Pt": {"Vzz_1e21_V_per_m2": null}, "As": {"Vzz_1e21_V_per_m2": 1.85, "asymmetry": 0.62, "Vzz_axis": "at 60° to its shortest bond (to La)", "isotope": "75As", "quadrupole_coupling_size_MHz": 13.9, "highest_NQR_line_MHz": 7.38}, "Se1": {"Vzz_1e21_V_per_m2": 1.23, "asymmetry": 0.63}, "Se2": {"Vzz_1e21_V_per_m2": -0.87, "asymmetry": 0.38}}}, "ground_state": {"method": "r²SCAN+rVV10", "program": "dft", "energy_above_hull_meV_per_atom": 64, "magnetic_order": "none"}, "notes_on_the_results": {"notes": ["In 10²¹ V/m², Vzz comes out as −8.66 (asymmetry 0.34) at Pt. That isn't given as a value, since it's what is left of large parts that cancel, on which our codes have disagreed.", "By Löwdin's projections, As's p orbital along the axis of Vzz holds 1.31 electrons, and the two across it 1.32 each on average. These counts move charge from anions to cations, so they compare only between sites with like neighbours, and to about 0.03 electron. In our tests an imbalance of under 0.2 electron followed the gradient poorly.", "At La1, La2, La3, Se1 and Se2, a coarser mesh of k-points may change the gradient by up to a quarter, or by 0.04 × 10²¹ V/m² where it is small."]}, "run_times": {"this_property": ["r²SCAN+rVV10 single point with electric field gradients, 2 runs (12 atoms): 24 s (288 k-points) and 39 s (600 k-points) on 16 vCPUs (AMD EPYC).", "r²SCAN+rVV10 single point (12 atoms, 288 k-points): 32 s on 16 vCPUs (AMD EPYC).", "Together these used 25 vCPU-minutes."]}}